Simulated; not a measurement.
{"fragment": "I", "formula": "I", "covered_by": "O*, 18 in the cell, or 14.5 a nm²", "face": "tetragonal WSi₂(112)", "about": "Part of a network of reactions for the thermal atomic layer deposition of WSi2 on itself. The slab was cut from the crystal at rev-vdW-DF2's lattice (a = 3.226, c = 7.858 Å), and is 8.4 Å thick, with its lowest 57% of atoms held and Si outermost. In rev-vdW-DF2 it had the lowest surface energy of 19 endings of 9 low-index faces that aren't polar, each in its smallest cell, at chemical potentials midway between those of the film's equilibria with its two neighbouring solids. In rev-vdW-DF2's tests of this slab with Cl, CO and an adatom, a finer k-mesh than the energies' moved an energy of adsorption by up to 0.005 eV (0.3%), a wider cell (where the site was the same) by 0.04 eV (2.4%), and more held layers by 0.09 eV (5.5%), where the percentages are of those energies' mean size. Its outer atoms shift off their symmetric places, in patterns that lie within 0.02 eV a cell of one another. The film is taken to be this form of the crystal, though it may grow in another, or be amorphous.", "method": "Plane-wave PAW DFT in our DFT code. rev-vdW-DF2 made the structures and vibrations, from starts that learned potentials proposed, and r²SCAN+rVV10, optB88-vdW and RPBE are single points on those structures. optB88-vdW is close kin to rev-vdW-DF2, so their agreement shows little. RPBE has no dispersion, so it binds large fragments too weakly, to the slab and to each other. A star marks what is adsorbed. Energies are electronic, with no zero-point energy unless they say so. PET-MAD ran with D3 dispersion. The slab is W24Si60, with its lowest 48 atoms held, in a cell of 1.24 nm² by 25 Å, with a dipole correction. Its k-mesh is 2×2 shifted for structures and 3×3 for energies, which are extrapolated from a Gaussian smearing of 0.2 eV. Each energy had a search for lower electronic states. rev-vdW-DF2's also tested for a magnet, and the other methods have spin only where it found one. In a bond or a structure the slab's atoms are marked (s) and the layer's (l), and z is from the slab's highest atom under the layer alone. Atoms count as bonded within 1.22 times the sum of their covalent radii plus 0.1 Å, and hollows of different stacking aren't told apart. Wavenumbers are with the slab held still, so by the reduced mass the stretch of a bond to one of its atoms is too low, by up to about half where that atom is much the lighter. The layer is held still too, so the stretch of a heavy atom's bond to one of its light atoms can be several times too low. The layer's copies are spectators, and whatever the equation names is added to them. Every structure has that same count, which stay whole on the slab but are arranged anew, and its energy is taken against the layer alone, as its own search arranged it, which needn't be the lowest way. What is added can squeeze the spectators into the rest of a small cell, which can cost more than on a wide face at this coverage. Only a metal atom that is added, bare or in a complex, may bond to spectators, and not if one of its ligands is their like. Any other bond to one counts as another species, and so as another step. Whether such a layer would form, or last at a process's temperature, isn't tested here.", "the_layer_alone_in_rev-vdW-DF2": {"copies_by_their_bonds": {"O to 2 Si": 12, "O to 1 Si and 1 W": 3, "O to 2 Si and 1 W": 3}, "copies_under_a_slab_atom": 3, "it_rebuilds_the_face": "It moves atoms of the slab by up to about 1.5 Å."}, "known_errors": ["Against 9 binding energies of H, O and small molecules on Ru, Rh and Ir, derived from measurements, the mean absolute error was 0.33 eV (29% of the mean size) in rev-vdW-DF2, 0.49 (43%) in r²SCAN+rVV10, 0.33 (29%) in optB88-vdW and 0.29 (25%) in RPBE. In rev-vdW-DF2, all of them were too strong. RPBE's error is mostly that of NH₃ and two alkanes, which it binds too weakly or not at all. In rev-vdW-DF2, 7 differences between them of over 0.2 eV (0.61 on average) were 25% off, and 100% had the right sign. So rev-vdW-DF2 missed our pass mark (0.2 eV and 25%, with differences under 50% off and 85% right in sign). Trends between faces are barely tested. No measured case had a halogen, a precursor or a large ligand, or was on Mo or a compound.", "That check is of clean faces. Among spectators only two values were checked, water's binding among O on Ru and CO's barrier to burning among O on Rh (with 0.44 of a layer, against the measured 0.5), and the mean absolute error was 0.18 eV (20% of the mean size) in rev-vdW-DF2, 0.33 (37%) in r²SCAN+rVV10, 0.18 (21%) in optB88-vdW and 0.27 (30%) in RPBE. These are too few for a pass.", "A lower arrangement may exist. A fragment that is no step's reactant has seldom had such a start.", "Of 161 random states and tops on covered faces, a search twice as long from another seed found one lower by over 0.1 eV for 29 (18%), by 1.12 eV at most, and only a higher one for 25. It found one for 1 of the 2 that had none.", "In 14 random cases with no spin in the narrower cells, VASP's r²SCAN+rVV10 gave the saddles' heights over their two ends within 0.008 eV of this program's on average (1.0% of their mean size), and 0.04 eV at worst."], "search": "The learned potential PET-MAD relaxed 118 starts, and then 64 changes to the lowest. Some were set aside, as one of the slab's atoms left its site (19 starts); it bonded to a spectator (4 starts); two spectators came within bonding distance (4 starts). Another learned potential relaxed the lowest again. DFT relaxed 5 of the proposed structures.", "reaction": "I(g) → I*", "its_energy_eV": {"covered": {"rev-vdW-DF2": -1.8, "r²SCAN+rVV10": -1.83, "optB88-vdW": -1.89, "RPBE": -1.19, "range": "0.70 eV, 42% of their mean size (0.09 eV without RPBE)", "signs": "agree"}, "clean": {"rev-vdW-DF2": -2.75, "r²SCAN+rVV10": -2.84, "optB88-vdW": -2.76, "RPBE": -2.35}}, "rise_from_the_clean_face_eV": {"rev-vdW-DF2": 0.95, "r²SCAN+rVV10": 1.01, "optB88-vdW": 0.87, "RPBE": 1.16, "range": "0.29 eV, 29% of their mean size (0.14 eV without RPBE)", "signs": "agree"}, "in_rev-vdW-DF2": {"bonded": "I to 1 Si", "bonded_on_the_clean_face": "I to 1 Si", "bonds_to_the_slab_Å": {"I1–Si(s)": [2.49]}, "bader_charge_e": -0.42, "work_function_eV": {"the_layer_alone": 6.18, "with_it": 6.4}, "to_the_nearest_spectators_Å": ["I1–O(l) 3.22", "I1–O(l) 3.25", "I1–O(l) 3.27"], "structure_Å": "I1 0.00 0.00 2.34; Si(s) 1.15 0.20 0.14; O(l) 2.69 0.61 0.69; O(l) 0.42 1.65 -0.42; O(l) -0.43 -2.89 0.87"}, "notes_on_the_results": {"doubts": ["I*, with the layer, moves an atom of the slab by about 1.67 Å, so it doesn't simply lie on the face as that was cut."]}, "run_times": ["a search for a fragment's layers with the learned potential PET-MAD (113 atoms): 4,256 s on 16 vCPUs (AMD EPYC).", "anneals by molecular dynamics, and relaxations with a learned potential, and not DFT (102 atoms): 132 s on one shared H100.", "relaxations with a learned potential, and not DFT, 2 runs (102 to 103 atoms): 1 to 3 s each on one shared H100.", "rev-vdW-DF2 relaxation of a slab in our DFT code, 9 runs (102 to 103 atoms): 77 to 362 s each on 16 vCPUs (AMD EPYC, Intel Xeon).", "rev-vdW-DF2 single point on a slab in our DFT code, with a search for lower electronic states, 5 runs (102 to 103 atoms): 31 to 1,084 s each on 16 vCPUs (AMD EPYC, Intel Xeon).", "a search for a fragment's poses with the learned potential PET-MAD (85 atoms): 53 s on 16 vCPUs (AMD EPYC).", "a search for a fragment's poses among spectators with the learned potential PET-MAD (103 atoms): 866 s on 16 vCPUs (Intel Xeon).", "r²SCAN+rVV10 single point on a slab in our DFT code, with a search for lower electronic states, 3 runs (102 to 103 atoms): 143 to 191 s each on 16 vCPUs (AMD EPYC, Intel Xeon).", "optB88-vdW single point on a slab in our DFT code, with a search for lower electronic states, 3 runs (102 to 103 atoms): 45 to 74 s each on 16 vCPUs (AMD EPYC, Intel Xeon).", "RPBE single point on a slab in our DFT code, with a search for lower electronic states, 3 runs (102 to 103 atoms): 41 to 70 s each on 16 vCPUs (AMD EPYC, Intel Xeon).", "rev-vdW-DF2 force constants of an adsorbate by finite differences in our DFT code (103 atoms): 146 s on 16 vCPUs (Intel Xeon)."]}